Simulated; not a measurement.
{"formula": "K3Na2AlF9", "space_group": "P-3m1", "property": "magnetocrystalline anisotropy and orbital moments", "method": {"name": "r²SCAN with spin–orbit coupling, by second variation with a local stand-in for r²SCAN's exchange–correlation kernel in the spins' response", "program": "dft", "known_error": "On 20 ferromagnetic metals in our tests, given their measured structures and orders, it had the measured easy direction for 15 and the anisotropy constant within a factor of two for 10, but another order can reverse its sign."}, "notes": ["These values belong to the calculated collinear order, which may well not be the real one, and another order would have others.", "The finest k-mesh has 1,920 points, with 121 empty bands and a smearing of 0.1 eV.", "An element's sites are numbered as they come in the structure.", "The remaining notes are on the crystal's structure and ground state.", "r²SCAN can give a metal moments that are too large, or that the real one lacks, and can choose the wrong order."], "caution": "The crystal's structure or ground state is in some doubt; see the notes after the results.", "values": {"anisotropy_constant_MJ_per_m3": null}, "structure": {"cell": {"a": 5.718, "c": 7.389}, "sites": [["K", "1a", 0, 0, 0], ["K", "2d", "1/3", "2/3", 0.3292], ["Na", "2d", "1/3", "2/3", 0.8014], ["Al", "1b", 0, 0, 0.5], ["F", "3e", 0.5, 0, 0], ["F", "6i", 0.149, 0.851, 0.6413]], "relaxed_in": "r²SCAN", "starting_structure": "a calculated one from the Alexandria database"}, "ground_state": {"method": "r²SCAN", "program": "dft", "energy_above_hull_meV_per_atom": 44, "magnetic_order": "ferromagnetic", "kind_of_order_is_decided_in_this_method": false}, "notes_on_the_results": {"notes": ["None of the figures below is given as a value, since it is an oxide or a halide that comes out as a metal, which is often false and then spoils the anisotropy.", "Spin–orbit coupling is added to the collinear state by second variation. In r²SCAN the spin moments within atomic spheres are F1 0.33 μB. The net spin moment gives μ₀M = 0.06 T.", "The easy axis comes out as c. Spins at right angles to it, along a, cost 0.0394 meV per magnetic atom more, so K = 0.091 MJ/m³, to within about 0.012 from the k-points and their smearing.", "Orbital moments within atomic spheres, in second variation, with the spins along c and then along a, and positive where parallel to the atom's spin: F1 0.012 and 0.005 μB.", "The remaining notes are on the crystal's structure and ground state.", "The magnetic order is undecided, since the lowest states are too close to rank with confidence.", "The ground state's Fermi level lies about 0.2 eV below a gap of about 7.7 eV, with 1 hole between them for every 15 atoms. The crystal's carriers and moments are those of holes in its anions' p bands. A functional without exact exchange spreads such holes too far, and so can a hybrid on the same symmetric structure. A real crystal would probably trap them, on single anions or in bonds between two, and not be a magnetic metal."]}, "run_times": {"this_property": ["r²SCAN single point with force-theorem magnetic anisotropy, 2 runs (15 atoms, 240 k-points, spin-polarised): 45 s and 2.0 min (1,920-point k-mesh for the non-self-consistent bands) on 16 vCPUs (Intel Xeon).", "pymatgen, Ewald sums of magnetic dipoles: 1 s on 4 vCPUs (Intel Xeon).", "Together these used 45 vCPU-minutes."]}}